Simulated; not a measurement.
{"formula": "K2Mg3SiAs4", "space_group": "C222", "property": "relaxed structure and formation energy", "method": {"name": "r²SCAN+rVV10", "program": "dft"}, "notes": ["A learned potential took the relaxation's first steps, and DFT finished it. No distortion of lower symmetry was looked for, except any that an order of spins or orbitals brings, so the crystal may be unstable against one.", "The hull is built from a list of measured and predicted phases of these elements, in the same method. Most of those were relaxed by a learned potential and then loosely by DFT, which in a few left the potential's cell as it was.", "A label such as Mg1 counts that element's sites, in the structure's order.", "Our list of phases has no other structure of this formula, so none was compared.", "The gap in r²SCAN+rVV10 is typically 20 to 30% too narrow, by our tests."], "values": {"formation_energy_eV_per_atom": -0.673, "energy_above_hull_meV_per_atom": 10, "cohesive_energy_eV_per_atom": 3.11, "band_gap_eV": 1.26, "gap_is_direct": false, "least_direct_gap_eV": 1.65, "density_g_per_cm3": 3.12, "volume_Å3_per_atom": 25.49, "magnetic_order": "none", "dimensions_of_bonding": 3, "is_polar": false, "nearest_neighbours_Å": {"Si–As": 2.43, "Mg–As": 2.6, "K–As": 3.48}, "neighbours": {"K": "8 As at 3.48 to 3.80 Å [KAs₈ cube]", "Mg1": "4 As at 2.60 Å, 2 Mg at 3.01 Å and 2 Si at 3.01 Å [MgAs₄ tetrahedron, angles 102 to 117°]", "Mg2": "4 As at 2.76 Å [MgAs₄ tetrahedron, angles 107 to 115°]", "Mg3": "4 As at 2.60 Å, 2 Si at 3.01 Å and 2 Mg at 3.01 Å [MgAs₄ tetrahedron, angles 102 to 117°]", "Si": "4 As at 2.43 Å and 4 Mg at 3.01 Å [SiAs₄ tetrahedron, angles 105 to 112°]", "As": "1 Si at 2.43 Å, 3 Mg (2 at 2.60 and 1 at 2.76 Å) and 4 K at 3.48 to 3.80 Å"}, "lowest_mixture_of_other_formulas": [{"formula": "K2Mg5As4", "space_group": "Cmcm", "share_of_atoms": 0.66, "formation_energy_eV_per_atom": -0.823, "structure_is_by_analogy": true}, {"formula": "KSi3As3", "space_group": "Pbam", "share_of_atoms": 0.194, "formation_energy_eV_per_atom": -0.326, "structure_is_from": "the Materials Project"}, {"formula": "K2SiAs2", "space_group": "Ibam", "share_of_atoms": 0.085, "formation_energy_eV_per_atom": -0.583, "structure_is_from": "the Materials Project"}, {"formula": "K3As7", "space_group": "Pbca", "share_of_atoms": 0.061, "formation_energy_eV_per_atom": -0.446, "structure_is_from": "the Materials Project"}], "energy_above_that_mixture_meV_per_atom": 10}, "structure": {"cell": {"a": 6.022, "b": 14.05, "c": 6.024}, "sites": [["K", "4k", 0.25, 0.25, 0.2589], ["Mg", "2a", 0, 0, 0], ["Mg", "2b", 0, 0.5, 0], ["Mg", "2c", 0.5, 0, 0.5], ["Si", "2d", 0, 0, 0.5], ["As", "8l", 0.2265, 0.1055, 0.7269]], "relaxed_in": "r²SCAN+rVV10", "before_relaxation": {"source": "a calculated one, made by putting other elements into a structure from the Materials Project or the Crystallography Open Database and relaxing it with the learned potential PET-OMat", "space_group": "C222", "cell": {"a": 6.108, "b": 14.357, "c": 6.126}, "sites": [["K", "4k", 0.25, 0.25, 0.2659], ["Mg", "2a", 0, 0, 0], ["Mg", "2b", 0, 0.5, 0], ["Mg", "2c", 0.5, 0, 0.5], ["Si", "2d", 0, 0, 0.5], ["As", "8l", 0.2254, 0.1043, 0.7259]]}}, "notes_on_the_results": {"notes": ["Through their 4 As, Mg1 and Mg3 each share edges with 2 Mg and 2 Si, and corners with 4 Mg (Mg–As–Mg 110°). Through its 4 As, Mg2 shares edges with 4 Mg, and corners with 4 Si. Through its 4 As, Si shares edges with 4 Mg, and corners with 4 Mg. That count leaves out K.", "The formation energy is relative to bcc K, hcp Mg, diamond Si and grey As.", "No moments survive from a start with parallel spins.", "The band gap is indirect, from a point near k = (0, 0, 0.4) to a point near k = (0.5, 0, 0.5). The least direct gap lies at a point near k = (0.5, 0, 0.5). Here k is in the reciprocal axes of the conventional cell."], "on_the_method": {"known_error": "On compounds with a large volume per atom in our tests, it missed measured formation enthalpies by 0.06 eV per atom and volumes by 1.7% on average. Its competing phases and elements may have used any of our builds. Put on one zero, their energies agreed within 0.13 meV per atom in nine of ten, but about one magnetic run in fifty ended in another state."}}, "run_times": {"relaxation_and_ground_state": ["r²SCAN+rVV10 single point, 2 runs (10 atoms): 15 s (36 k-points, spin-polarised) and 24 s (144 k-points) on 4 vCPUs (Intel Xeon).", "r²SCAN+rVV10 relaxation (10 atoms, 36 k-points, 5 steps): 16 s on 4 vCPUs (Intel Xeon Platinum 8259CL).", "r²SCAN+rVV10 single point with band energies, 2 runs (10 atoms, 36 k-points): 15 s (bands at 64 k-points) and 15 s (bands at 46 k-points) on 4 vCPUs (Intel Xeon 6975P-C).", "Together these used 5.7 vCPU-minutes."]}}